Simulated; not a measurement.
{"formula": "LaNiBi2", "space_group": "P4/nmm", "property": "relaxed structure and formation energy", "method": {"name": "r²SCAN+rVV10", "program": "our DFT code"}, "notes": ["A learned potential took the relaxation's first steps, and DFT finished it. No distortion of lower symmetry was looked for, except any that an order of spins or orbitals brings, so the crystal may be unstable against one.", "The hull is built from a list of measured and predicted phases of these elements, in the same method. Most of those were relaxed by a learned potential and then loosely by DFT, which in a few left the potential's cell as it was.", "In our tests the cohesive energies of 22 transition metals missed by 0.4 eV per atom on average, and a compound carries its elements' errors in proportion.", "Without spin–orbit coupling, which lowers free atoms of Tl, Pb, Bi and Po, the cohesive energy is too high.", "The states at the Fermi level are averaged over about 0.1 eV.", "A label such as Bi1 counts that element's sites, in the structure's order.", "The formation energy is relative to double hcp La, ferromagnetic fcc Ni and rhombohedral Bi.", "Our list of phases has no other structure of this formula, so none was compared."], "structure": {"origin_choice": 2, "cell": {"a": 4.564, "c": 9.932}, "sites": [["La", "2c", 0.25, 0.25, 0.2319], ["Ni", "2a", 0.75, 0.25, 0], ["Bi", "2b", 0.75, 0.25, 0.5], ["Bi", "2c", 0.25, 0.25, 0.8673]], "relaxed_in": "r²SCAN+rVV10", "before_relaxation": {"source": "a calculated one from the Open Quantum Materials Database", "space_group": "P4/nmm", "origin_choice": 2, "cell": {"a": 4.622, "c": 9.896}, "sites": [["La", "2c", 0.25, 0.25, 0.2291], ["Ni", "2a", 0.75, 0.25, 0], ["Bi", "2b", 0.75, 0.25, 0.5], ["Bi", "2c", 0.25, 0.25, 0.8625]]}}, "values": {"formation_energy_eV_per_atom": -0.64, "energy_above_hull_meV_per_atom": 25, "cohesive_energy_eV_per_atom": 4.2, "band_gap_eV": 0.0, "states_at_fermi_level_per_eV_per_atom": 0.73, "unenhanced_sommerfeld_coefficient_mJ_per_K2_per_mol_of_atoms": 1.72, "density_g_per_cm3": 9.88, "volume_Å3_per_atom": 25.86, "magnetic_order": "none", "formation_energy_with_spin_orbit_eV_per_atom": -0.622, "band_gap_with_spin_orbit_eV": 0.0, "states_at_fermi_level_with_spin_orbit_per_eV_per_atom": 0.73, "dimensions_of_bonding": 3, "is_polar": false, "nearest_neighbours_Å": {"Ni–Bi": 2.64, "Bi–Bi": 3.23, "La–Ni": 3.24}, "neighbours": {"La": "4 Ni at 3.24 Å and 9 Bi (4 at 3.37, 4 at 3.51 and 1 at 3.62 Å)", "Ni": "4 Bi at 2.64 Å, 4 Ni at 3.23 Å and 4 La at 3.24 Å", "Bi1": "4 Bi at 3.23 Å and 4 La at 3.51 Å", "Bi2": "4 Ni at 2.64 Å and 5 La (4 at 3.37 and 1 at 3.62 Å)"}, "lowest_mixture_of_other_formulas": [{"formula": "LaBi2", "space_group": "C2/m", "share_of_atoms": 0.75, "formation_energy_eV_per_atom": -0.887, "structure_is_from": "our own calculations"}, {"formula": "Ni", "share_of_atoms": 0.25}], "energy_above_that_mixture_meV_per_atom": 25}, "notes_on_the_results": {"notes": ["The values with spin–orbit coupling rest on a further run, with no atom moved. All the others leave it out. In our tests on six compounds, our DFT code and VASP differed by 0.01 eV per atom on average in the coupling's effect on the formation energy. The coupling's change in the states at the Fermi level is only rough, above all near a band's edge, since its tetrahedra aren't corrected for the bands' curvature.", "The relaxed crystal is itself among the listed phases, one built by analogy with a form of LaNiSb₂.", "No lower state came from starting with parallel or opposed spins. The first, coarse run had moments, which died in the relaxation."], "on_the_method": {"known_error": "On compounds with a large volume per atom in our tests, it missed measured formation enthalpies by 0.06 eV per atom and volumes by 1.7% on average. Its competing phases and elements may have used any of our builds. Put on one zero, their energies agreed within 0.13 meV per atom in nine of ten, but about one magnetic run in fifty ended in another state."}}, "run_times": {"relaxation_and_ground_state": ["The learned potential PET-OMat, first guess at the structure, which DFT may not use (8 atoms): 9 s on 4 vCPUs (AMD EPYC).", "Our DFT code, r²SCAN+rVV10 single point, 9 runs (8 atoms): from 9 s (196 k-points, light settings) to 19 s (192 k-points, spin-polarised, light settings) on 4 vCPUs (AMD EPYC), summing to 2.1 min.", "Our DFT code, r²SCAN+rVV10 single point, 3 runs (16 atoms, spin-polarised, light settings): from 10 s (98 k-points) to 16 s (96 k-points) on 16 vCPUs (AMD EPYC), summing to 39 s.", "Our DFT code, r²SCAN+rVV10 relaxation, 2 runs (8 atoms, 192 k-points, spin-polarised, 6 steps): 17 to 18 s each on 16 vCPUs (AMD EPYC).", "Our DFT code, r²SCAN+rVV10 single point with band energies (8 atoms, 216 k-points, bands at 121 k-points): 10 s on 16 vCPUs (AMD EPYC).", "Our DFT code, r²SCAN+rVV10 single point with density of states (8 atoms, 147 k-points, 1,176-point k-mesh for the density of states): 8 s on 16 vCPUs (AMD EPYC).", "Our DFT code, r²SCAN+rVV10+SOC single point with density of states (8 atoms, 147 k-points, 1,176-point k-mesh for the density of states): 27 s on 16 vCPUs (AMD EPYC).", "Together these used 41 vCPU-minutes."]}}